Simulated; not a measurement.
{"formula": "CdZnSi2P4", "space_group": "I-4", "property": "second-order optical susceptibility", "method": {"name": "r²SCAN perturbation theory to third order, for the electrons at low frequency with the ions held", "program": "The DFT code, with our own scripts for the figures over directions", "known_error": "In our tests on 17 crystals with gaps over 1.5 eV in r²SCAN, a main entry was typically 15% from the one measured with infrared light and at worst 3 times it, in NaNO₂, and small entries were far rougher."}, "notes": ["The response has local fields but no excitons, and keeps r²SCAN's own gap, which is about 1.7 eV on its k-mesh, though a mesh can miss the band edges.", "d is half of χ⁽²⁾, in Voigt's notation with x, y and z along a, b and c. Symmetry, and Kleinman's at low frequency, gives the entries that aren't listed, and all change sign in the inverted crystal.", "A powder's d is Kurtz and Perry's root mean square over orientations, which ignores phase matching. The largest d is a size, without its sign.", "A direction in square brackets is a lattice vector's.", "The remaining notes are on the crystal's structure and ground state.", "The gap in r²SCAN is typically 20 to 30% too narrow, by our tests."], "structure": {"cell": {"a": 5.527, "c": 10.512}, "sites": [["Cd", "2a", 0, 0, 0], ["Zn", "2c", 0, 0.5, 0.25], ["Si", "2b", 0, 0, 0.5], ["Si", "2d", 0, 0.5, 0.75], ["P", "8g", 0.2183, 0.2385, 0.6304]], "relaxed_in": "r²SCAN", "starting_structure": "a calculated one from the Open Quantum Materials Database"}, "values": {"powder_d_pm_per_V": 56.5, "largest_d_with_pump_and_harmonic_polarised_alike_pm_per_V": 77.2, "light_polarised_for_that_d": "along [221]", "d_pm_per_V": {"d14": 66.8, "d31": -1.57}, "refractive_indices_for_light_polarised": {"across c": 3.105, "along c": 3.098}, "miller_ratio_pm_per_V": 0.088}, "ground_state": {"method": "r²SCAN", "program": "dft", "energy_above_hull_meV_per_atom": 14, "magnetic_order": "none"}, "notes_on_the_results": {"notes": ["Miller's ratio is the powder's d over the cube of the mean linear susceptibility. The run bounds its own numerical error at 0.02 pm/V in an entry of d."]}, "run_times": {"this_property": ["r²SCAN DFPT Raman tensors and χ⁽²⁾ with their ground state (8 atoms, 4×4×4 k-mesh, 7×7×7 k-mesh for the density and further k-points of its own for the field's response): 5.3 min on 16 vCPUs (AMD EPYC)."]}}